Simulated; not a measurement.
{"series": "About 3 foreign atoms per nm² between two crystals of RuAl(110)", "what_changes": "their element", "about": "These values are gathered from the members' own records, and the series may have further members that aren't given here. A pair of members is compared in the methods that have both. The methods disagree on it if two put it in opposite orders, each by more than any stated margin, and it's otherwise too close to tell if one is within that margin. Signs are counted likewise. A percentage is null where the mean size is within the margin. Agreement between methods doesn't show that they're right.", "quantities": [{"quantity": "the specific resistance at 300 K, in fΩ m²", "methods_and_checks": ["Landauer transmission at zero bias between perfect leads, by plane-wave DFT, with every method on one structure. The value is 1/G − (1/G₁ + 1/G₂)/2, where G₁ and G₂ are the ballistic conductances of the two leads alone. A join with foreign atoms is in the lowest form that was found with the conductors' faces free to rearrange, and not as a process would leave it. Leads of one conductor are aligned or twinned, so their clean join has no ordinary grain boundary and little or no resistance, whereas two conductors' has its own. Its values can differ twofold between nearly tied forms, or between repeats. This method missed its lab check. On sharp joins of 27 pairs of elemental metals, the main method differed from the resistances measured in cold, mostly sputtered multilayers by a factor of 1.8 on average, with 16 too high, and several off by over threefold. A magnet counted by a quarter of the sum of its two spins' resistances. Without the 4 pairs that mix most in those samples the mean factor was 1.6. Where two pairs' measurements differ by over 75%, it ordered them rightly 83% of the time. Through a layer of h-BN it was many orders of magnitude under the one measurement, whose transferred sheet may not have been in clean contact. We found no usable measurement for a conducting liner, a residue or a compound's join."], "members": [{"member": "C", "note": "It has 3.2 per nm². From the bottom up, the repeat's layers of atoms around the C are 5 Al + 5 Ru / 5 Al + 5 Ru / 1 C / 5 Al + 5 Ru / 5 Al + 5 Ru / 1 C / 5 Al + 5 Ru / 5 Al + 5 Ru, with 2.1, 1.1, 1.1, 2.1, 1.1, 1.1 and 2.1 Å between their mean heights. The plane there that the fewest bonds between the leads' atoms cross has 97% as many as in the lower crystal, counting a bond as fading from 2.66 to 2.97 Å. Other forms, in r²SCAN: 0.557 (0.02 J/m² higher) and 0.631 (0.04 J/m² higher).", "r²SCAN": 0.478, "PBEsol": 0.442, "LAK": 0.513}, {"member": "Cl", "note": "It has 3.2 per nm². From the bottom up, the repeat's layers of atoms around the Cl are 5 Al + 5 Ru / 5 Al + 5 Ru / 1 Cl / 4 Al + 4 Ru + 1 Cl / 5 Al + 5 Ru / 5 Al + 5 Ru, with 2.1, 1.6, 0.6, 2.1 and 2.1 Å between their mean heights. The plane there that the fewest bonds between the leads' atoms cross has 79% as many as in the lower crystal, counting a bond as fading from 2.66 to 2.97 Å. Other forms, in r²SCAN: 0.936 (0.01 J/m² higher).", "r²SCAN": 0.828, "PBEsol": 0.757, "LAK": 0.895}, {"member": "N", "note": "It has 3.2 per nm². From the bottom up, the repeat's layers of atoms around the N are 5 Al + 5 Ru / 5 Al + 5 Ru / 1 N / 5 Al + 5 Ru / 1 N / 5 Al + 5 Ru / 5 Al + 5 Ru, with 2.1, 1.1, 1.1, 1.1, 1.1 and 2.1 Å between their mean heights. The plane there that the fewest bonds between the leads' atoms cross has 95% as many as in the lower crystal, counting a bond as fading from 2.66 to 2.97 Å. Other forms, in r²SCAN: 0.404 (0.01 J/m² higher) and 0.471 (0.02 J/m² higher).", "r²SCAN": 0.459, "PBEsol": 0.447, "LAK": 0.466}, {"member": "O", "note": "It has 3.2 per nm². From the bottom up, the repeat's layers of atoms around the O are 5 Al + 5 Ru / 5 Al + 5 Ru / 1 O / 5 Al + 5 Ru / 1 O / 5 Al + 5 Ru / 5 Al + 5 Ru, with 2.1, 1.1, 1.1, 1.1, 1.1 and 2.1 Å between their mean heights. The plane there that the fewest bonds between the leads' atoms cross has 91% as many as in the lower crystal, counting a bond as fading from 2.66 to 2.97 Å. Other forms, in r²SCAN: 0.503 (0.07 J/m² higher, and with moments of up to 0.2 μB) and 0.585 (0.08 J/m² higher).", "r²SCAN": 0.578, "PBEsol": 0.532, "LAK": 0.614}], "agreement": {"margin": 0.02, "all methods": {"on_each_member's_sign": {"agree": 4, "disagree": 0}, "on_each_pair's_order": {"agree": 5, "disagree": 0, "too_close_to_tell": 1}}, "PBEsol against r²SCAN": {"on_each_member's_sign": {"agree": 4, "disagree": 0}, "on_each_pair's_order": {"agree": 5, "disagree": 0, "too_close_to_tell": 1}, "mean_difference": -0.0412, "mean_absolute_difference_as_percent_of_the_mean_size": 7.0, "mean_absolute_difference_in_changes_between_members_as_percent_of_their_mean_size": 15.5}, "LAK against r²SCAN": {"on_each_member's_sign": {"agree": 4, "disagree": 0}, "on_each_pair's_order": {"agree": 5, "disagree": 0, "too_close_to_tell": 1}, "mean_difference": 0.0363, "mean_absolute_difference_as_percent_of_the_mean_size": 6.2, "mean_absolute_difference_in_changes_between_members_as_percent_of_their_mean_size": 15.0}}}, {"quantity": "the least work of separation that was found, with the foreign atoms free to take either face, in J/m²", "methods_and_checks": ["Plane-wave DFT, at 0 K, with the other methods as single points. A join with foreign atoms is in the lowest form that was found with the conductors' faces free to rearrange, and not as a process would leave it. Leads of one conductor are aligned or twinned, so their clean join has no ordinary grain boundary and little or no resistance, whereas two conductors' has its own. Its values can differ twofold between nearly tied forms, or between repeats. The work of separation is the least that was found for a cut at the join, with the foreign atoms free to take any place on either face, so a fast crack may need more. The leads' atoms only relax after each such move, though that can rebuild a face. None comes from or goes to the bulk on parting, so the faces keep any vacancies of the join. Works of adhesion missed our lab check, on 12 similar pairs, nearly all with Cu. Clean cells at 0 K differed from the measurements, most of which were made hot, by 99% of their size on average (10 too high)."], "members": [{"member": "C", "note": "It has 3.2 per nm². From the bottom up, the repeat's layers of atoms around the C are 5 Al + 5 Ru / 5 Al + 5 Ru / 1 C / 5 Al + 5 Ru / 5 Al + 5 Ru / 1 C / 5 Al + 5 Ru / 5 Al + 5 Ru, with 2.1, 1.1, 1.1, 2.1, 1.1, 1.1 and 2.1 Å between their mean heights. The plane there that the fewest bonds between the leads' atoms cross has 97% as many as in the lower crystal, counting a bond as fading from 2.66 to 2.97 Å.", "r²SCAN": 4.3, "PBEsol": 4.53, "RPBE": 3.58}, {"member": "Cl", "note": "It has 3.2 per nm². From the bottom up, the repeat's layers of atoms around the Cl are 5 Al + 5 Ru / 5 Al + 5 Ru / 1 Cl / 4 Al + 4 Ru + 1 Cl / 5 Al + 5 Ru / 5 Al + 5 Ru, with 2.1, 1.6, 0.6, 2.1 and 2.1 Å between their mean heights. The plane there that the fewest bonds between the leads' atoms cross has 79% as many as in the lower crystal, counting a bond as fading from 2.66 to 2.97 Å.", "r²SCAN": 2.86, "PBEsol": 3.26, "RPBE": 2.22}, {"member": "N", "note": "It has 3.2 per nm². From the bottom up, the repeat's layers of atoms around the N are 5 Al + 5 Ru / 5 Al + 5 Ru / 1 N / 5 Al + 5 Ru / 1 N / 5 Al + 5 Ru / 5 Al + 5 Ru, with 2.1, 1.1, 1.1, 1.1, 1.1 and 2.1 Å between their mean heights. The plane there that the fewest bonds between the leads' atoms cross has 95% as many as in the lower crystal, counting a bond as fading from 2.66 to 2.97 Å.", "r²SCAN": 4.2, "PBEsol": 4.36, "RPBE": 3.38}, {"member": "O", "note": "It has 3.2 per nm². From the bottom up, the repeat's layers of atoms around the O are 5 Al + 5 Ru / 5 Al + 5 Ru / 1 O / 5 Al + 5 Ru / 1 O / 5 Al + 5 Ru / 5 Al + 5 Ru, with 2.1, 1.1, 1.1, 1.1, 1.1 and 2.1 Å between their mean heights. The plane there that the fewest bonds between the leads' atoms cross has 91% as many as in the lower crystal, counting a bond as fading from 2.66 to 2.97 Å.", "r²SCAN": 3.74, "PBEsol": 3.9, "RPBE": 2.95}], "agreement": {"margin": 0.05, "all methods": {"on_each_member's_sign": {"agree": 4, "disagree": 0}, "on_each_pair's_order": {"agree": 6, "disagree": 0}}, "PBEsol against r²SCAN": {"on_each_member's_sign": {"agree": 4, "disagree": 0}, "on_each_pair's_order": {"agree": 6, "disagree": 0}, "mean_difference": 0.238, "mean_absolute_difference_as_percent_of_the_mean_size": 6.3, "mean_absolute_difference_in_changes_between_members_as_percent_of_their_mean_size": 16.5}, "RPBE against r²SCAN": {"on_each_member's_sign": {"agree": 4, "disagree": 0}, "on_each_pair's_order": {"agree": 6, "disagree": 0}, "mean_difference": -0.742, "mean_absolute_difference_as_percent_of_the_mean_size": 19.7, "mean_absolute_difference_in_changes_between_members_as_percent_of_their_mean_size": 12.8}}}]}